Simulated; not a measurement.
{"formula": "Li2Cu2US4", "space_group": "C2/m", "property": "refractive index and optical absorption", "method": {"name": "r²SCAN by independent particles, moved to HSE06's gap, without excitons, local fields, phonons or spin–orbit coupling", "program": "dft", "known_error": "We have no test on magnets, and in our tests on 54 other crystals with direct gaps over 1.2 eV, it missed the refractive index measured below the gap by 3% on average."}, "notes": ["Spin–orbit coupling, which is left out, splits a partly filled f shell, and may change the gap and this spectrum markedly.", "The onsets share the error of HSE06's gap. We have no test on such magnets, and in our tests on four magnetic dioxides of actinides HSE06 missed the measured gap by 0.3 eV on average.", "The remaining notes are on the crystal's structure and ground state.", "A partly filled 5f shell has several states in r²SCAN, and a calculation can end in one that is up to 0.1 eV per atom above the lowest, with another gap and another ranking of the magnetic orders.", "The ground state's moments on uranium are the spins alone, without the orbital moments that spin–orbit coupling brings. The real moments on uranium, and their order, may be quite different, or they may vanish.", "r²SCAN puts the filled 5f levels of uranium too high and the empty ones too low, so the real gap may be much wider than r²SCAN's.", "The ground state's two gaps alone don't show whether spin–orbit coupling has inverted the bands.", "With spin–orbit coupling a gap in r²SCAN is usually too narrow, unless the bands are inverted, so it needn't be nearer the real one than the gap without.", "r²SCAN can choose the wrong magnetic order, or give one to a crystal that really has none."], "caution": "Some of these results are doubtful; see the notes after them.", "structure": {"cell": {"a": 13.805, "b": 3.777, "c": 7.549, "beta": 121.14}, "sites": [["Li", "4i", 0.141, 0, 0.7241], ["Cu", "4i", 0.3234, 0, 0.6157], ["U", "2a", 0, 0, 0], ["S", "4i", 0.2269, 0, 0.2528], ["S", "4i", 0.4848, 0, 0.2451]], "relaxed_in": "r²SCAN", "starting_structure": "a calculated one from the Alexandria database"}, "values": {"refractive_index_at_long_wavelengths": 2.58, "electronic_permittivity": 6.67, "refractive_index_at_589_nm": 2.98, "refractive_index_at_589_nm_by_polarisation": {"at 27° from a": 2.52, "at 58° from c": 2.95, "along b": 3.48}, "birefringence_at_long_wavelengths": 0.402, "birefringence_at_589_nm": 0.957, "abbe_number": null, "onset_of_direct_absorption_at_1_per_μm_eV": 1.84, "onset_above_band_gap_eV": 0.11, "onset_of_direct_absorption_at_10_per_μm_eV": 2.1, "direct_absorption_at_589_nm_per_μm": 10, "efficiency_of_an_ideal_solar_cell_0.5_μm_thick_by_direct_absorption_percent": 24.5}, "ground_state": {"method": "r²SCAN", "program": "dft", "energy_above_hull_meV_per_atom": 24, "magnetic_order": "antiferromagnetic"}, "notes_on_the_results": {"notes": ["Every transition is moved up by 1.22 eV, which makes the least direct gap 1.82 eV, as in HSE06. The band gap in HSE06 is 1.73 eV, and without phonons nothing is absorbed between the two.", "The transition across r²SCAN's least direct gap is forbidden or nearly so: its Kane energy 2|p|²/m is under 0.01 eV. No transition at that point up to 3.0 eV higher has a mean Kane energy of 1 eV.", "Some polarisation reaches 1 per μm at 1.82 eV, and at 2.37 eV all of them do, a spread of 0.55 eV. The first polarisation lies along b and the last at 53° from a, 90° apart.", "Up to 9 eV, the mean ε₂, smoothed by 0.1 eV, has peaks of 3.1 at 2.2 eV, 6.1 at 4.9 eV and 7.0 at 8.2 eV.", "Light of 589 nm lies above the direct gap, so the index there is the real part of a complex one, which we haven't tested and which can change fast with the wavelength. The mean index doesn't rise from 656 nm to 486, where it is 3.15 and 2.57, so it has no Abbe number.", "The mean indices, the absorption, its onsets and the efficiency are from n and k averaged over the three principal polarisations, whose permittivities are the eigenvalues of the complex tensor. The electronic permittivity is the mean of those eigenvalues in the static limit, and so needn't be the mean index squared. At 589 nm the three polarisations have indices of 2.52, 2.95 and 3.48, and coefficients 4πk/λ of 0.61, 0.30 and 30 per μm. The onsets that are given for single polarisations are for linear ones, which needn't be these. Where the polarisations differ much, a real film or powder can be far from their mean, depending on its grains' size and orientation.", "Sunlight (AM1.5G) offers 21.8 mA/cm² above the band gap of 1.73 eV, of which a film 500 nm thick on a mirror, with no reflection at its front, absorbs 18.7 by direct transitions. With only the radiative loss of a perfect absorber with that gap, a film's efficiency would be 24.5%. That is as uncertain as the absorption near the edge.", "The shift exceeds the gap that it corrects, so the strength of the absorption near the edge is uncertain. Where that absorption is strong, the index is uncertain too, even at long wavelengths. In a magnet one shift for all transitions is crude, and those within an ion's own shell, which colour many such crystals, are missing. With uranium, spin–orbit coupling could lower the edge by anything from almost nothing to about 1.2 eV, and no value from this spectrum is corrected for that. If p, d or f levels of uranium form a band edge, spin–orbit coupling mixes them, which can brighten a weak or forbidden transition, though not one that parity forbids, and can shrink the spread between polarisations. r²SCAN misplaces the f levels of uranium, so the transitions from or to them are unreliable."]}, "run_times": {"this_property": ["HSE06 single point with band energies, 2 runs (18 atoms, 30 k-points, bands at 8 k-points, spin-polarised): 7.7 to 13 min each on 16 vCPUs.", "PBEsol+U single point, 2 runs (18 atoms, 8 k-points, spin-polarised): 12 s to 2.5 min each on 4 vCPUs (Intel Xeon).", "PBEsol+U search for the lowest filling of the orbitals (18 atoms, 8 k-points, spin-polarised, light settings): 2.7 min on 4 vCPUs (Intel Xeon).", "r²SCAN single point with independent-particle optics, 2 runs (18 atoms, 120 k-points, spin-polarised): 56 s (1 k-point for the optics, 49 empty bands) and 12 min (91 empty bands, k·p interpolation between the k-points) on 16 vCPUs (Intel Xeon).", "Together these used 9.2 vCPU-hours."]}}